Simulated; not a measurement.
{"formula": "C12H22N4O2", "space_group": "Fdd2", "property": "refractive index and optical absorption", "method": {"name": "r²SCAN+rVV10 by independent particles, moved to HSE06's gap, without excitons, local fields, phonons or spin–orbit coupling", "program": "dft", "known_error": "In our tests on three crystals of molecules or rare-gas atoms the refractive index was 6 to 9% too high, partly because their relaxed cells are denser than the measured ones."}, "notes": ["Local fields, which are strong in a molecule or a molecular ion, would lower the index most along its bonds, and can halve the birefringence, though they hardly changed a carbonate's.", "The onsets rest on HSE06's gap, which is too narrow in such crystals, and leave out excitons, which lower a real edge and so take back much of that error, or reverse it. In our two tests, that gap lay 0.3 and 0.4 eV above the measured edge of absorption.", "Coordinates of k are in the reciprocal axes of the conventional cell.", "The remaining notes are on the crystal's structure and ground state.", "In a crystal of molecules, the gap in r²SCAN+rVV10 was typically 35 to 45% narrower than by G₀W₀ in our tests."], "values": {"refractive_index_at_long_wavelengths": 1.69, "electronic_permittivity": 2.86, "refractive_index_at_589_nm": 1.74, "refractive_index_at_589_nm_by_polarisation": {"along a": 1.83, "along b": 1.55, "along c": 1.82}, "birefringence_at_long_wavelengths": 0.226, "birefringence_at_589_nm": 0.273, "abbe_number": 19, "onset_of_direct_absorption_at_1_per_μm_eV": 4.11, "onset_above_band_gap_eV": 0.1, "onset_of_direct_absorption_at_10_per_μm_eV": 4.25, "direct_absorption_at_589_nm_per_μm": 0, "efficiency_of_an_ideal_solar_cell_0.5_μm_thick_by_direct_absorption_percent": 0.0}, "structure": {"cell": {"a": 15.702, "b": 28.167, "c": 6.034}, "sites": [["C", "16b", 0.0236, 0.1841, 0], ["C", "16b", 0.0445, 0.4945, 0.0544], ["C", "16b", 0.0461, 0.4943, 0.8114], ["C", "16b", 0.0325, 0.1006, 0.0409], ["C", "16b", 0.0569, 0.1341, 0.6847], ["C", "16b", 0.0589, 0.2296, 0.9023], ["H", "16b", -0.0107, 0.1308, 0.6352], ["H", "16b", 0.0361, 0.4047, 0.509], ["H", "16b", 0.0454, 0.3167, 0.4633], ["H", "16b", 0.0207, 0.2594, 0.9624], ["H", "16b", 0.0305, 0.1853, 0.1805], ["H", "16b", 0.0417, 0.1053, 0.2193], ["H", "16b", 0.0542, 0.2297, 0.7225], ["H", "16b", 0.0664, 0.0686, -0.01], ["H", "16b", 0.0864, 0.1629, 0.5913], ["H", "16b", 0.0872, 0.488, 0.3748], ["H", "16b", 0.0894, 0.1012, 0.6387], ["O", "16b", 0.1015, 0.4875, 0.6689], ["N", "16b", 0.0664, 0.1414, 0.9225], ["N", "16b", 0.102, 0.4876, 0.2086]], "relaxed_in": "r²SCAN+rVV10", "starting_structure": "a measured one from the Crystallography Open Database"}, "ground_state": {"method": "r²SCAN+rVV10", "program": "dft", "energy_above_hull_meV_per_atom": 184, "magnetic_order": "none"}, "notes_on_the_results": {"notes": ["Every transition is moved up by 0.97 eV, which makes the least direct gap 4.04 eV, as in HSE06. The band gap in HSE06 is 4.01 eV, and without phonons nothing is absorbed between the two.", "The transition across r²SCAN+rVV10's least direct gap, at the zone-boundary point k = (0.5, 0.5, 0.5), is forbidden or nearly so: its Kane energy 2|p|²/m is under 0.01 eV. The first transition at that point whose mean Kane energy is 1 eV or more lies 0.23 eV higher.", "Some polarisation reaches 1 per μm at 4.08 eV, and at 4.20 eV all of them do, a spread of 0.12 eV. By axis, it is first reached at 4.13 eV along a, 4.20 eV along b and 4.08 eV along c.", "Up to 11 eV, the mean ε₂, smoothed by 0.1 eV, has peaks of 6.5 at 4.5 eV, 2.5 at 6.9 eV and 0.86 at 8.1 eV.", "The remaining notes are on the crystal's structure and ground state.", "Its volume ends 7% smaller than in the measured structure from which it began. The calculation leaves out thermal and zero-point expansion."]}, "run_times": {"this_property": ["HSE06 single point with band energies (80 atoms, 12 k-points, bands at 4 k-points): 44 s on 32 vCPUs (Intel Xeon).", "r²SCAN+rVV10 single point with independent-particle optics (80 atoms, 30 k-points, 277 bands, k·p interpolation between the k-points): 44 s on 16 vCPUs (AMD EPYC).", "r²SCAN+rVV10 single point with independent-particle optics (80 atoms, 30 k-points, 1 k-point for the optics, 107 empty bands): 80 s on 16 vCPUs (Intel Xeon).", "Together these used 57 vCPU-minutes."]}}